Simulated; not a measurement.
{"formula": "C4H12F6N10Si", "space_group": "P-1", "property": "relaxed structure and formation energy", "method": {"name": "r²SCAN+rVV10", "program": "dft", "known_error": "On molecular and organic crystals with hydrogen in our tests, none with a Hubbard U, it put 14 formation energies 0.1 eV per atom below their measured enthalpies, and made volumes 5% too small, on average. Its competing phases and elements may have used any of our builds. Put on one zero, their energies agreed within 0.13 meV per atom in nine of ten, but about one magnetic run in fifty ended in another state."}, "notes": ["The hull is built from a list of measured and predicted phases of these elements, in the same method. Most of those were relaxed by a learned potential and then loosely by DFT, which in a few left the potential's cell as it was.", "The formation energy leaves out zero-point energy, which matters with so much hydrogen, and in our tests those of compounds rich in N–H bonds lay 0.06 to 0.19 eV per atom below their measured enthalpies.", "The cohesive energy is relative to free atoms, and not to free molecules.", "An organic compound can lie far above the hull and still keep, since its bonds change only over high barriers.", "The groups are judged by their atoms' distances, and leave out bonds to metals.", "A label such as C1 counts that element's sites, in the structure's order.", "Our list of phases has no other structure of this formula, so none was compared.", "In a crystal of molecules, the gap in r²SCAN+rVV10 was typically 35 to 45% narrower than by G₀W₀ in our tests."], "structure": {"cell": {"a": 6.086, "b": 7.372, "c": 7.385, "alpha": 97.72, "beta": 106.95, "gamma": 110.67}, "sites": [["Si", "1a", 0, 0, 0], ["C", "2i", 0.1478, 0.7795, 0.4989], ["C", "2i", 0.2475, 0.4075, 0.6925], ["N", "2i", 0.0925, 0.4675, 0.7529], ["N", "2i", 0.0977, 0.2478, 0.5351], ["N", "2i", 0.159, 0.6457, 0.3696], ["N", "2i", 0.342, 0.9335, 0.6418], ["N", "2i", 0.4966, 0.484, 0.768], ["H", "2i", 0.1344, 0.5935, 0.8552], ["H", "2i", 0.1538, 0.1735, 0.4431], ["H", "2i", 0.31, -0.008, 0.7591], ["H", "2i", 0.4038, 0.575, 0.2929], ["H", "2i", 0.408, 0.3828, 0.1273], ["H", "2i", 0.4839, 0.0652, 0.3278], ["F", "2i", 0.0381, 0.7865, 0.9452], ["F", "2i", 0.1607, 0.0368, 0.2425], ["F", "2i", 0.2743, 0.1317, 0.9721]], "relaxed_in": "r²SCAN+rVV10", "before_relaxation": {"source": "a calculated one from the Materials Project", "space_group": "P-1", "cell": {"a": 6.189, "b": 7.631, "c": 7.667, "alpha": 100.82, "beta": 106.71, "gamma": 109.01}, "sites": [["Si", "1a", 0, 0, 0], ["C", "2i", 0.153, 0.7842, 0.4939], ["C", "2i", 0.2356, 0.407, 0.692], ["N", "2i", 0.081, 0.4685, 0.7495], ["N", "2i", 0.0895, 0.2448, 0.5379], ["N", "2i", 0.1655, 0.6477, 0.3674], ["N", "2i", 0.3424, 0.9418, 0.6319], ["N", "2i", 0.4811, 0.4818, 0.7686], ["H", "2i", 0.1209, 0.5938, 0.8528], ["H", "2i", 0.1443, 0.1726, 0.4429], ["H", "2i", 0.31, 0.0094, 0.7441], ["H", "2i", 0.4191, 0.5745, 0.2938], ["H", "2i", 0.4247, 0.384, 0.1293], ["H", "2i", 0.485, 0.0568, 0.3338], ["F", "2i", 0.0557, 0.7948, 0.9517], ["F", "2i", 0.1703, 0.0565, 0.2414], ["F", "2i", 0.2623, 0.1308, 0.9675]]}}, "values": {"formation_energy_eV_per_atom": -0.906, "energy_above_hull_meV_per_atom": 79, "cohesive_energy_eV_per_atom": 4.45, "band_gap_eV": 4.49, "gap_is_direct": true, "least_direct_gap_eV": 4.49, "density_g_per_cm3": 1.99, "volume_Å3_per_atom": 8.66, "magnetic_order": "none", "covalent_groups_of_non_metals_per_formula_unit": {"SiF6": 1, "C2H6N5": 2}, "dimensions_of_bonding": 0, "is_polar": false, "nearest_neighbours_Å": {"N–H": 1.01, "C–N": 1.31, "Si–F": 1.68, "H–F": 1.7}, "neighbours": {"Si": "6 F (2 at 1.68 and 4 at 1.70 Å) [SiF₆ octahedron]", "C1 and C2": "3 N at 1.31 to 1.38 Å", "N1": "1 H at 1.02 Å, 1 C at 1.33 Å and 1 N at 1.39 Å (C–N–N 112°)", "N2": "1 H at 1.02 Å and 2 C at 1.35 and 1.38 Å (C–N–C 108°)", "N3": "1 C at 1.31 Å and 1 N at 1.39 Å (C–N–N 104°)", "N4 and N5": "2 H at 1.01 to 1.02 Å (115 to 119° apart) and 1 C at 1.32 to 1.34 Å", "H1, H3, H5 and H6": "1 N at 1.01 to 1.02 Å, facing 1 F at 1.80 to 1.87 Å (N–H···F 149 to 173°)", "H2": "1 N at 1.02 Å, facing 1 F at 1.70 Å (N–H···F 163°)", "H4": "1 N at 1.02 Å, facing 1 N at 1.94 Å (N–H···N 169°)", "F1 and F3": "1 Si at 1.68 to 1.70 Å", "F2": "1 H at 1.70 Å (bonded to another atom) and 1 Si at 1.70 Å"}, "lowest_mixture_of_other_formulas": [{"formula": "(NH4)2SiF6", "space_group": "P6_3mc", "share_of_atoms": 0.515, "formation_energy_eV_per_atom": -1.766, "structure_is_from": "the Materials Project"}, {"formula": "C3H6N6", "space_group": "P2_1/c", "share_of_atoms": 0.303, "formation_energy_eV_per_atom": -0.23}, {"formula": "N2", "space_group": "P4_2/mnm", "share_of_atoms": 0.121, "formation_energy_eV_per_atom": -0.047, "structure_is_from": "the Materials Project"}, {"formula": "C", "share_of_atoms": 0.061}], "energy_above_that_mixture_meV_per_atom": 79}, "notes_on_the_results": {"notes": ["DFT reaches this structure both by itself and after a learned potential has taken the relaxation's first steps. No distortion of lower symmetry was looked for, except any that an order of spins or orbitals brings, so the crystal may be unstable against one.", "Through its 6 F, Si shares no corner. Through its 3 N, each C shares a corner with 1 C (C–N–C 108°).", "The strongest bonds, judged by their lengths, form separate C₂H₆N₅ and SiF₆ groups, and the shortest contact between those is H–F at 1.70 Å. Between atoms other than H it is N–F at 2.69 Å.", "The formation energy is relative to diamond Si, graphite, N₂ molecules, H₂ molecules and F₂ molecules.", "The relaxed crystal is itself among the listed phases, one from the Materials Project, and the Materials Project or the COD lists a sample in its space group.", "No moments survive from a start with parallel spins.", "The band gap is direct, at the zone-boundary point k = (−0.5, 0.5, 0.5). Here k is in the reciprocal axes of the conventional cell."]}, "run_times": {"relaxation_and_ground_state": ["The learned potential PET-MAD, first guess at the structure, which DFT may not use (33 atoms): 14 s on 4 vCPUs (Intel Xeon).", "r²SCAN+rVV10 single point, 2 runs (33 atoms, 36 k-points, spin-polarised): 10 to 11 s each on 16 vCPUs (AMD EPYC).", "r²SCAN+rVV10 relaxation, 4 runs (33 atoms): from 12 s (24 k-points, 9 steps) to 31 s (36 k-points, 12 steps) on 16 vCPUs, summing to 74 s.", "r²SCAN+rVV10 single point with band energies, 3 runs (33 atoms, 36 k-points): from 8 s (bands at 38 k-points) to 13 s (bands at 155 k-points) on 16 vCPUs (AMD EPYC), summing to 31 s.", "Together these used 35 vCPU-minutes."]}}